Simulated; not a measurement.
{"material": "amorphous SiO₂/largely crystalline HfO₂ with an oxide layer of 50% Ga and 50% Yb", "family": "dipole layers between amorphous silica and largely crystalline hafnia", "design": {"dopant": "Ga", "codopant": "Yb", "share": 50}, "added_cations_1e14_per_cm2": {"Ga": 3.63, "Yb": 3.63}, "method": "Learned potentials made this structure. NEP89 quenched the two films, and PET-MAD relaxed them, and then, with every mass set to 25 u, melted the middle of the stack at 5000 K, held it at 3200 K for 4.5 ps, cooled it to 1400 K in 9 ps and then to 100 K, and relaxed it. r²SCAN in VASP at 420 eV (PAW, Γ point, dipole correction) then relaxed it for up to 12 steps, towards 0.12 eV/Å. Atoms tagged 0 stayed where the potentials put them, and those tagged 2 moved as one body. A threshold shift is the vacuum step of a blank, which is the same stack with a layer of HfO₂, less this stack's. The learned potential is poor for open 4f shells, so it melted Lu in place of Yb, and only the DFT relaxation tells the two apart. There Yb is trivalent, with its 4f electrons held in the core, so their levels are left out of the gap. Our DFT code has no PAW file of Eu, Gd or Yb with 4f in the core, so VASP calculated these cells. The undoped ones are our DFT code's.", "check_against_measurements": "This method missed its check: for six elements, differences between mean shifts were 0.32 V off, where 0.25 was allowed and predicting no change gives 0.44. That supports a large change's direction, and not its size. The other quantities are unchecked. No measured shift was compared for Ga. No measured shift was compared for Yb.", "limits": "There is no silicon channel, gate metal or fixed charge, and the layer was put at the interface by hand. The potentials have no explicit long-range electrostatics. PET-MAD's energies favour large dipoles more than r²SCAN's do, so it probably exaggerates differences between layers. The slab's free faces can set its gap. The melt's height is fixed by an assumed volume for each oxide, which the added thickness mostly repeats.", "note": "This is one small glass. Its step scatters from glass to glass by 0.6 to 1.2 V, depending on the layer, so only the mean of many is a prediction. A state's shares are of its weight inside VASP's PAW spheres, and another division would give other shares.", "zero_of_the_shifts": "The blank only adds HfO₂ to HfO₂, which should shift nothing, yet its vacuum step lies 0.26 ± 0.05 V from that of the stack with no layer, for an unknown cause. So the zero of these shifts is unsure by about that much, and those from the blank were mostly more negative than the measured ones.", "threshold_shift_of_all_cells_V": {"mean": 0.029, "standard_error": 0.077, "cells": 128, "mean_from_the_stack_with_no_layer": 0.294}, "r2SCAN": {"vacuum_step_hafnia_less_silica_eV": -2.728, "slab_gap_eV": 3.125, "highest_filled_state_shares": {"O": 0.91, "Si": 0.01, "Hf": 0.0, "Ga": 0.0, "Yb": 0.08}, "lowest_empty_state_shares": {"O": 0.15, "Si": 0.0, "Hf": 0.83, "Ga": 0.02, "Yb": 0.0}, "threshold_shift_V": 1.339, "largest_force_left_eV_per_angstrom": 0.105, "dopants": {"Ga": {"effective_coordination_number": 3.9, "oxygen_bond_angstrom": 1.859, "share_of_its_oxygens_on_Si": 0.13, "share_of_its_oxygens_on_Hf": 0.8}, "Yb": {"effective_coordination_number": 4.6, "oxygen_bond_angstrom": 2.152, "share_of_its_oxygens_on_Si": 0.64, "share_of_its_oxygens_on_Hf": 0.36}}, "Si_O_Si_bridges": 41, "oxygens_on_one_Si": 14, "O_O_bonds": 0}, "structure_from_the_learned_potentials": {"cell_angstrom": [10.5, 10.5, 29.0], "elements": "O O O Si O O Si Si O O O O O O Si O O Si Si O O O Si O O Si Si Si Si O O O Si Si O O O O O O O O O Si O Si O O O O O O Si Si Si O Si O Si O Si O O Si O Si Si O O O O O O O Hf O O O Hf O O O Hf O O O O Hf Hf Hf O Hf Hf Hf O Hf Hf O Hf O Hf Hf O O O Hf Hf O O O O O Hf O O O Hf O O O Hf Hf O Hf O Hf Hf O O O O O O O O O Hf O O O O O O O O Ga Yb O O O Yb Yb O O Ga Ga O O O O Yb O O Ga", "tags": "00101011101100111000011000001111010101111000110011001100011111110000110021212221121112122211212111211121221221111212221222212111111222112222121211111111111111111111", "positions_angstrom": [[1.993, 1.491, 8.917], [4.124, 2.274, 7.52], [9.956, 9.349, 12.252], [9.264, 4.665, 5.996], [8.413, 8.913, 10.101], [5.684, 2.677, 5.489], [4.853, 9.619, 9.523], [4.724, 3.398, 10.965], [8.058, 0.918, 10.221], [8.797, 4.752, 7.551], [6.696, 8.639, 12.255], [1.052, 5.788, 9.768], [2.145, 7.383, 7.98], [10.11, 0.345, 8.673], [6.857, 5.179, 10.832], [9.07, 5.842, 17.811], [3.635, 3.426, 9.78], [0.971, 0.713, 7.91], [4.201, 2.12, 5.915], [4.209, 0.537, 5.552], [8.827, 8.846, 6.006], [2.009, 0.697, 11.915], [8.68, 10.283, 9.263], [0.707, 1.694, 6.627], [6.186, 9.282, 5.985], [2.077, 8.446, 6.748], [9.853, 7.606, 6.316], [4.667, 9.713, 6.373], [6.707, 1.167, 11.037], [1.967, 8.558, 12.236], [7.891, 4.359, 11.758], [6.746, 4.727, 9.258], [0.854, 7.152, 8.945], [9.19, 3.481, 11.283], [7.365, 2.613, 7.62], [5.298, 4.93, 11.384], [4.688, 10.034, 7.962], [3.402, 9.47, 10.235], [0.084, 6.742, 12.034], [0.652, 8.341, 10.035], [4.043, 9.989, 12.853], [10.065, 7.369, 7.942], [2.804, 2.816, 5.342], [7.881, 3.848, 8.537], [5.544, 0.25, 10.437], [7.316, 1.216, 14.188], [1.689, 9.894, 7.352], [1.978, 3.761, 7.618], [0.111, 4.185, 11.558], [7.424, 6.648, 10.825], [3.549, 8.567, 6.072], [7.71, 10.076, 8.009], [2.859, 9.808, 11.734], [0.959, 5.524, 11.396], [2.926, 2.761, 8.487], [8.186, 3.61, 5.323], [1.425, 3.113, 6.233], [5.814, 8.333, 9.718], [8.232, 6.851, 16.795], [8.901, 1.02, 14.708], [7.09, 8.211, 10.765], [0.799, 2.365, 16.316], [4.106, 2.917, 12.36], [0.453, 8.267, 11.665], [9.304, 6.249, 5.579], [7.235, 2.443, 5.997], [7.643, 9.903, 6.398], [7.726, 0.898, 5.707], [8.941, 3.347, 9.667], [2.36, 5.398, 12.139], [0.268, 4.088, 5.663], [0.856, 7.983, 5.764], [8.261, 4.89, 23.624], [6.854, 2.702, 14.64], [1.716, 3.137, 23.248], [0.229, 3.18, 18.805], [8.258, 1.391, 23.62], [0.245, 10.138, 21.863], [9.631, 8.388, 22.15], [4.219, 1.694, 20.0], [1.827, 0.814, 19.518], [0.243, 3.14, 21.861], [5.498, 6.459, 16.294], [1.419, 7.069, 18.473], [9.453, 5.01, 20.063], [2.968, 10.145, 21.665], [9.22, 8.066, 16.535], [1.717, 10.138, 23.251], [1.717, 6.637, 23.244], [6.968, 6.638, 23.252], [9.247, 1.314, 20.08], [2.107, 2.728, 19.685], [4.383, 8.39, 22.147], [3.552, 10.273, 19.533], [3.011, 8.39, 23.617], [7.494, 0.122, 19.621], [7.914, 6.316, 19.56], [0.345, 10.213, 17.198], [6.964, 3.137, 23.249], [6.999, 7.128, 17.931], [8.615, 3.099, 19.436], [9.7, 1.356, 16.555], [0.568, 1.389, 23.677], [3.931, 8.305, 20.058], [3.012, 4.887, 23.615], [9.631, 1.388, 22.149], [0.422, 5.188, 18.473], [5.82, 8.392, 23.677], [5.493, 3.137, 21.859], [4.778, 6.48, 14.451], [5.7, 10.091, 18.856], [1.435, 5.111, 16.668], [5.296, 10.389, 16.77], [2.97, 6.64, 21.661], [3.179, 3.161, 18.038], [5.496, 6.64, 21.862], [4.378, 1.387, 22.149], [0.57, 4.891, 23.674], [3.847, 6.47, 17.564], [8.219, 10.138, 21.666], [6.966, 10.138, 23.249], [9.629, 4.889, 22.15], [8.262, 8.388, 23.622], [5.283, 3.29, 18.86], [0.57, 8.386, 23.675], [3.169, 6.46, 19.537], [2.042, 9.986, 16.037], [3.148, 3.428, 14.806], [1.807, 4.926, 19.862], [6.84, 2.002, 19.56], [1.361, 0.527, 14.509], [8.218, 6.638, 21.666], [0.246, 6.638, 21.855], [5.819, 4.888, 23.674], [3.383, 9.881, 17.626], [4.409, 4.877, 19.978], [4.382, 4.888, 22.145], [5.817, 1.388, 23.675], [2.964, 3.134, 21.662], [3.01, 1.39, 23.625], [5.718, 4.453, 17.093], [8.215, 3.142, 21.665], [9.003, 8.343, 19.639], [5.498, 10.139, 21.856], [5.49, 8.475, 16.087], [2.283, 3.428, 16.385], [3.853, 4.872, 13.363], [6.1, 2.619, 10.656], [7.005, 4.54, 19.434], [6.468, 0.046, 14.961], [3.218, 1.442, 13.685], [5.465, 8.792, 13.865], [8.368, 0.029, 17.838], [9.306, 2.159, 12.139], [6.749, 3.1, 16.377], [9.6, 9.076, 18.003], [8.412, 2.811, 17.317], [7.436, 6.2, 15.594], [5.636, 1.872, 17.25], [3.825, 0.38, 15.448], [0.002, 0.686, 12.874], [2.092, 8.109, 15.556], [6.919, 0.997, 12.63], [2.2, 6.823, 16.747]]}, "structure_after_r2SCAN": {"cell_angstrom": [10.5, 10.5, 29.0], "elements": "O O O Si O O Si Si O O O O O O Si O O Si Si O O O Si O O Si Si Si Si O O O Si Si O O O O O O O O O Si O Si O O O O O O Si Si Si O Si O Si O Si O O Si O Si Si O O O O O O O Hf O O O Hf O O O Hf O O O O Hf Hf Hf O Hf Hf Hf O Hf Hf O Hf O Hf Hf O O O Hf Hf O O O O O Hf O O O Hf O O O Hf Hf O Hf O Hf Hf O O O O O O O O O Hf O O O O O O O O Ga Yb O O O Yb Yb O O Ga Ga O O O O Yb O O Ga", "tags": "00101011101100111000011000001111010101111000110011001100011111110000110021212221121112122211212111211121221221111212221222212111111222112222121211111111111111111111", "positions_angstrom": [[1.993, 1.491, 8.917], [4.124, 2.274, 7.52], [9.934, 9.217, 12.344], [9.264, 4.665, 5.996], [8.431, 8.929, 10.106], [5.684, 2.677, 5.489], [4.817, 9.675, 9.53], [4.734, 3.467, 10.935], [8.028, 0.905, 10.233], [8.797, 4.752, 7.551], [6.659, 8.853, 12.235], [1.002, 5.751, 9.717], [2.145, 7.383, 7.98], [10.11, 0.345, 8.673], [6.894, 5.251, 10.828], [8.841, 6.263, 17.704], [3.636, 3.456, 9.765], [0.971, 0.713, 7.91], [4.201, 2.12, 5.915], [4.209, 0.537, 5.552], [8.827, 8.846, 6.006], [1.82, 0.704, 11.877], [8.677, 10.294, 9.255], [0.707, 1.694, 6.627], [6.186, 9.282, 5.985], [2.077, 8.446, 6.748], [9.853, 7.606, 6.316], [4.667, 9.713, 6.373], [6.665, 1.239, 10.998], [1.983, 8.568, 12.259], [7.965, 4.452, 11.73], [6.811, 4.819, 9.255], [0.854, 7.152, 8.945], [9.208, 3.498, 11.258], [7.365, 2.613, 7.62], [5.329, 4.987, 11.365], [4.688, 10.034, 7.962], [3.369, 9.523, 10.251], [0.161, 6.654, 12.069], [0.657, 8.298, 10.083], [3.931, 10.204, 12.841], [10.065, 7.369, 7.942], [2.804, 2.816, 5.342], [7.881, 3.848, 8.537], [5.471, 0.369, 10.393], [7.143, 1.511, 14.151], [1.689, 9.894, 7.352], [1.978, 3.761, 7.618], [0.183, 4.102, 11.529], [7.364, 6.744, 10.951], [3.549, 8.567, 6.072], [7.71, 10.076, 8.009], [2.772, 9.877, 11.723], [1.0, 5.464, 11.333], [2.926, 2.761, 8.487], [8.186, 3.61, 5.323], [1.425, 3.113, 6.233], [5.802, 8.412, 9.75], [8.014, 7.289, 16.691], [8.699, 1.303, 14.718], [7.081, 8.305, 10.788], [0.605, 2.721, 16.245], [4.123, 3.006, 12.344], [0.471, 8.2, 11.715], [9.304, 6.249, 5.579], [7.235, 2.443, 5.997], [7.643, 9.903, 6.398], [7.726, 0.898, 5.707], [8.938, 3.323, 9.658], [2.452, 5.386, 11.984], [0.268, 4.088, 5.663], [0.856, 7.983, 5.764], [7.968, 5.34, 23.514], [6.668, 3.022, 14.534], [1.424, 3.587, 23.138], [-0.014, 3.619, 18.705], [7.966, 1.841, 23.51], [-0.047, 10.588, 21.753], [9.339, 8.837, 22.039], [3.977, 2.153, 19.91], [1.612, 1.279, 19.418], [-0.049, 3.589, 21.751], [5.277, 6.843, 16.232], [1.174, 7.477, 18.355], [9.215, 5.456, 19.959], [2.676, 10.595, 21.555], [8.993, 8.519, 16.473], [1.425, 10.588, 23.14], [1.425, 7.087, 23.134], [6.676, 7.088, 23.142], [8.976, 1.776, 19.994], [1.873, 3.188, 19.563], [4.091, 8.84, 22.036], [3.323, 10.721, 19.449], [2.719, 8.84, 23.506], [7.225, 0.59, 19.522], [7.686, 6.749, 19.457], [0.128, 10.629, 17.176], [6.672, 3.587, 23.139], [6.784, 7.55, 17.842], [8.365, 3.554, 19.327], [9.5, 1.755, 16.512], [0.276, 1.839, 23.566], [3.675, 8.741, 19.968], [2.719, 5.337, 23.504], [9.339, 1.838, 22.039], [0.185, 5.609, 18.345], [5.528, 8.842, 23.567], [5.201, 3.587, 21.748], [4.612, 6.79, 14.393], [5.444, 10.548, 18.783], [1.214, 5.475, 16.568], [5.035, 10.769, 16.681], [2.677, 7.09, 21.55], [2.969, 3.595, 17.931], [5.203, 7.09, 21.752], [4.086, 1.837, 22.039], [0.278, 5.341, 23.564], [3.612, 6.848, 17.481], [7.927, 10.588, 21.555], [6.674, 10.588, 23.138], [9.337, 5.338, 22.039], [7.969, 8.838, 23.512], [5.048, 3.726, 18.75], [0.278, 8.835, 23.565], [2.905, 6.896, 19.427], [1.806, 10.367, 16.012], [3.008, 3.702, 14.699], [1.563, 5.36, 19.741], [6.597, 2.461, 19.44], [1.134, 0.845, 14.462], [7.925, 7.088, 21.556], [-0.047, 7.088, 21.745], [5.527, 5.338, 23.563], [3.136, 10.27, 17.577], [4.141, 5.313, 19.882], [4.09, 5.338, 22.034], [5.525, 1.838, 23.565], [2.672, 3.584, 21.551], [2.718, 1.84, 23.514], [5.524, 4.844, 16.986], [7.923, 3.592, 21.554], [8.789, 8.745, 19.606], [5.205, 10.589, 21.746], [5.22, 8.845, 16.048], [2.082, 3.794, 16.243], [3.918, 5.039, 13.292], [6.121, 2.713, 10.601], [6.764, 4.991, 19.334], [6.254, 0.393, 14.963], [2.991, 1.664, 13.567], [5.403, 9.068, 13.816], [8.131, 0.451, 17.786], [9.206, 2.191, 12.134], [6.529, 3.444, 16.279], [9.37, 9.501, 17.966], [8.192, 3.206, 17.234], [7.202, 6.674, 15.482], [5.389, 2.261, 17.168], [3.572, 0.757, 15.4], [-0.188, 0.649, 12.851], [1.83, 8.52, 15.482], [6.803, 1.143, 12.614], [1.976, 7.185, 16.614]]}, "run_times": ["melt and quench of 2 cells with the learned potential PET-MAD, 64 runs (164 atoms): 2,583 to 5,877 s each on 4 vCPUs (AMD EPYC, Intel Xeon).", "r²SCAN relaxation in VASP, 128 runs (164 atoms): 961 to 6,635 s each on 16 vCPUs (AMD EPYC, Intel Xeon).", "HSE06 single point in VASP, 4 runs (164 atoms): 1,147 to 1,885 s each on 16 vCPUs (AMD EPYC, Intel Xeon)."]}